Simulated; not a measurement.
{"formula": "Ca3Cu2O4F2", "space_group": "I4/mmm", "property": "band gap", "method": {"name": "HSE06, without phonons or spin–orbit coupling", "program": "dft", "known_error": "In our tests on nine magnetic oxides of copper, HSE06's gap was always wider than the measured one, by 1.4 eV on average."}, "notes": ["Whether the gap is direct is judged in the zone of the magnetic cell, which is twice as large as the crystal's primitive cell and folds its bands.", "Excitations within a partly filled d shell can absorb light far below this gap.", "The remaining notes are on the crystal's structure and ground state.", "r²SCAN can choose the wrong magnetic order, or give one to a crystal that really has none."], "values": {"band_gap_eV": 2.8, "gap_type": "indirect", "least_direct_gap_eV": 3.73, "sizes_of_the_largest_moments_within_atomic_spheres_μB": {"Cu": 0.66}}, "structure": {"cell": {"a": 3.808, "c": 18.622}, "sites": [["Ca", "2a", 0, 0, 0], ["Ca", "4e", 0, 0, 0.1671], ["Cu", "4e", 0, 0, 0.4179], ["O", "8g", 0, 0.5, 0.086], ["F", "4e", 0, 0, 0.2876]], "relaxed_in": "r²SCAN", "starting_structure": "a calculated one from the Open Quantum Materials Database"}, "ground_state": {"method": "r²SCAN", "program": "dft", "energy_above_hull_meV_per_atom": 68, "band_gap_eV": 0.51, "magnetic_order": "antiferromagnetic"}, "run_times": {"this_property": ["HSE06 single point with band energies (22 atoms, 32 k-points, bands at 5 k-points, spin-polarised): 54 s on 16 vCPUs (AMD EPYC)."]}}